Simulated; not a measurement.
{"formula": "Na2Li2SrBi2", "space_group": "R-3m", "property": "relaxed structure and formation energy", "method": {"name": "r²SCAN+rVV10", "program": "our DFT code"}, "notes": ["A learned potential took the relaxation's first steps, and DFT finished it. No distortion of lower symmetry was looked for, except any that an order of spins or orbitals brings, so the crystal may be unstable against one.", "The values with spin–orbit coupling rest on a further run, with no atom moved. All the others leave it out. In our tests on six compounds, our DFT code and VASP differed by 0.01 eV per atom on average in the coupling's effect on the formation energy.", "The hull is built from a list of measured and predicted phases of these elements, in the same method. Most of those were relaxed by a learned potential and then loosely by DFT, which in a few left the potential's cell as it was.", "Without spin–orbit coupling, which lowers free atoms of Tl, Pb, Bi and Po, the cohesive energy is too high.", "Our list of phases has no other structure of this formula, so none was compared.", "Its two gaps alone don't show whether spin–orbit coupling has inverted the bands.", "Without spin–orbit coupling, the gap in r²SCAN+rVV10 of a compound of Pb, Bi or Po can be far wider than the real one, as it is in PbTe and Bi₂Te₃.", "With spin–orbit coupling a gap in r²SCAN+rVV10 is usually too narrow, unless the bands are inverted, so it needn't be nearer the real one than the gap without."], "structure": {"cell": {"a": 4.953, "c": 27.357}, "sites": [["Na", "6c", 0, 0, 0.1357], ["Li", "6c", 0, 0, 0.4124], ["Sr", "3a", 0, 0, 0], ["Bi", "6c", 0, 0, 0.2566]], "relaxed_in": "r²SCAN+rVV10", "before_relaxation": {"source": "a calculated one from the Alexandria database", "space_group": "R-3m", "cell": {"a": 5.013, "c": 27.717}, "sites": [["Na", "6c", 0, 0, 0.1357], ["Li", "6c", 0, 0, 0.4114], ["Sr", "3a", 0, 0, 0], ["Bi", "6c", 0, 0, 0.2574]]}}, "values": {"formation_energy_eV_per_atom": -0.737, "energy_above_hull_meV_per_atom": 9, "cohesive_energy_eV_per_atom": 2.53, "band_gap_eV": 0.87, "gap_is_direct": true, "least_direct_gap_eV": 0.87, "density_g_per_cm3": 4.85, "volume_Å3_per_atom": 27.67, "magnetic_order": "none", "formation_energy_with_spin_orbit_eV_per_atom": -0.719, "band_gap_with_spin_orbit_eV": 0.34, "least_direct_gap_with_spin_orbit_eV": 0.34, "dimensions_of_bonding": 3, "is_polar": false, "nearest_neighbours_Å": {"Li–Bi": 2.86, "Na–Li": 3.25, "Sr–Bi": 3.55}, "neighbours": {"Na": "3 Li at 3.25 Å, 4 Bi (3 at 3.28 and 1 at 3.31 Å), 3 Na at 3.32 Å and 1 Sr at 3.71 Å", "Li": "3 Bi at 2.86 Å, 3 Na at 3.25 Å and 3 Sr at 3.59 Å", "Sr": "6 Bi at 3.55 Å, 6 Li at 3.59 Å and 2 Na at 3.71 Å", "Bi": "3 Li at 2.86 Å, 4 Na (3 at 3.28 and 1 at 3.31 Å) and 3 Sr at 3.55 Å"}, "lowest_mixture_of_other_formulas": [{"formula": "LiSrBi", "space_group": "Pnma", "share_of_atoms": 0.429, "formation_energy_eV_per_atom": -1.011, "structure_is_from": "the Materials Project"}, {"formula": "Na3Bi", "space_group": "P6_3/mmc", "share_of_atoms": 0.286, "formation_energy_eV_per_atom": -0.495, "structure_is_from": "the Materials Project"}, {"formula": "NaLi2Bi", "space_group": "Fm-3m", "share_of_atoms": 0.286, "formation_energy_eV_per_atom": -0.6, "structure_is_from": "the Materials Project"}], "energy_above_that_mixture_meV_per_atom": 9}, "notes_on_the_results": {"notes": ["The formation energy is relative to bcc Na, bcc Li, fcc Sr (ferromagnetic in r²SCAN+rVV10, unlike the real metal; the moments lower that metal by about 8 meV per Sr atom) and rhombohedral Bi.", "No moments survive from a start with parallel spins.", "The band gap is direct, at Γ."], "on_the_method": {"known_error": "On compounds with a large volume per atom in our tests, it missed measured formation enthalpies by 0.06 eV per atom and volumes by 1.7% on average. Its competing phases and elements may have used any of our builds. Put on one zero, their energies agreed within 0.13 meV per atom in nine of ten, but about one magnetic run in fifty ended in another state."}}, "run_times": {"relaxation_and_ground_state": ["The learned potential PET-MAD, first guess at the structure, which DFT may not use (7 atoms): 17 s on 4 vCPUs (Intel Xeon).", "Our DFT code, r²SCAN+rVV10 single point, 3 runs (7 atoms): from 3 s (64 k-points) to 5 s (242 k-points) on 4 vCPUs (AMD EPYC), summing to 13 s.", "Our DFT code, r²SCAN+rVV10 relaxation (7 atoms, 108 k-points, 5 steps): 6 s on 4 vCPUs (AMD EPYC).", "Our DFT code, r²SCAN+rVV10 single point with band energies (7 atoms, 196 k-points, bands at 94 k-points): 6 s on 16 vCPUs (AMD EPYC).", "Our DFT code, r²SCAN+rVV10 single point with band energies (7 atoms, 196 k-points, bands at 7 k-points): 4 s on 4 vCPUs (AMD EPYC).", "Our DFT code, r²SCAN+rVV10+SOC single point with band energies, 2 runs (7 atoms, 64 k-points): 5 s (with a search for the band edges over many further k-points) and 6 s (bands at 8 k-points) on 16 vCPUs (Intel Xeon).", "Together these used 7.2 vCPU-minutes."]}}